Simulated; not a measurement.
{"property": "capture of carriers at a defect's level", "host": "monoclinic HfO₂", "formula": "HfO2", "space_group": "P2_1/c", "defect": "In on a site of Hf next to Ti on a site of Hf", "symbol": "In_Hf–Ti_Hf", "level": "(0/-1)", "method": "Every value is calculated by DFT, and not measured, in our plane-wave PAW DFT code. Each is under its method's name: the screened hybrid HSE06; DD-r²SCAN, which is r²SCAN with a share of 1/ε∞ = 0.22 of unscreened exact exchange; the middle-range hybrid HISS; or plain r²SCAN, whose gap is too narrow. The cell has 144 sites, on r²SCAN's lattice, with one mean-value k-point and smooth cutoffs centred on 510 eV (HSE06 and HISS) and 540 eV (DD-r²SCAN and r²SCAN). Each charge's start came from a search of many sites, shapes and spins in r²SCAN and HSE06, on an earlier build. HSE06 relaxed those starts. To find two states that a downhill path joins, one charge's structure is then given the other charge and relaxed. Each method relaxed both states at those spins, and followed each along the line through the minima, with closed shells kept unpolarised. Lower electronic states were searched for at both minima's structures, and not at the other points. The points take a looser SCF tolerance than the default, which moved a test's energy by under 0.2 meV. Where the carrier leaves its orbital on the defect, the difference of the two curves is extended as a straight line. Levels have Kumagai and Oba's correction (Phys. Rev. B 89, 195205), and count from that method's own band edges. The ions beyond the cell are added, as a second vibration that a point charge displaces, to the relaxation energies, Huang–Rhys factors, light, barriers and cross-sections. Cross-sections follow Alkauskas, Yan and Van de Walle (Phys. Rev. B 90, 075202), on each method's anharmonic curves. All take HSE06's electron–phonon coupling with the bands within 26 meV of the edge, uncorrected for the cell's charge, and a point charge's Sommerfeld factor at HSE06's harmonic mean mass. That analysis is by our own code. There is no spin–orbit coupling, dispersion term, vibrational entropy or narrowing of the gap by vibrations.", "lab_check": {"result": "This kind missed most of the marks that were set before it was compared with measurements. Only its levels passed. The figures are HSE06's, mostly for Si, Ge and GaN, and no gate oxide or silicon nitride was checked.", "levels": "Passed in HSE06 and DD-r²SCAN, and missed in the other two. 55 of 57 were found, and missed by 0.13 eV on average (10% of the gap), and by up to 0.67. DD-r²SCAN's missed by 0.13, HISS's by 0.18 and r²SCAN's by 0.28. Differences within a host missed by 0.14 eV, which is 90% of their mean size, though those over 0.2 eV had the right sign in 93% of pairs. The only three in oxides (Ga₂O₃ and ZnO) were all about 0.4 eV too shallow (34 to 71% of their depth). HSE06's gaps of GaN and AlN are 8% too narrow, and the other hybrids' 5 to 16% too wide. Oxides' gaps may be further off.", "relaxation_energies": "Missed. 20 were too large by 0.17 eV on average (53% of the measured mean), as an offset and not a factor, and the other hybrids' were larger still. In GaN about 0.07 eV of that comes from how the measured ones are defined. Changes within a host were good to 28%, and those over 0.1 eV had the right sign in 96% of pairs. Ten phonon energies were 37% too low, largely as they leave out the ions beyond the cell.", "light": "Missed. All 16 energies were too low, by 0.45 eV on average (17%; DD-r²SCAN's missed by 12% and HISS's by 11%) and by up to 1.3 in ZnO, though changes over 0.2 eV within a host all had the right sign. Ten widths in GaN were within 11% on average, but their order was unreliable.", "cross_sections": "Missed badly. 30 of 44 got a value. The 16 that release under three times their relaxation energy were off by a median factor of 10, and by up to 10⁵. The other 14 were off by a median factor of about 6,000, and by up to 10¹⁰ or more, nearly all too low, as were all 7 at attractive centres.", "barriers": "Missed. The cross-sections' own had a value for only 11, which missed by 0.02 eV on average, or as much as their size. Of the 16 classical barriers on the curves, 8 were under 0.1 eV, and the rest were 0.12 to 2.3 eV. So a high barrier or a small cross-section here doesn't show that the real capture is slow."}, "known_error": "A random sample, of 69 levels of 25 defects, was repeated in HSE06 in a cell about twice as large, at one k-point. In gaps over 2 eV the levels moved by 0.3% of the gap on average, the relaxation energies by 1.5% of their mean and the barriers by 5% of theirs. In narrower gaps those were 1.3%, 7% and 27%, the last mostly in a few cases. Cross-sections typically moved under twofold, but at worst by over 10⁵ (in Ge). By the later, fuller set of those repeats, about one in nine distances between the minima, and one in seven Huang–Rhys factors, moved by 10% or more. Searching 26 crossings in all coordinates changed their barriers by about 20% of their mean, and lowered 5 by over 0.1 eV. In a small cell, VASP's HSE06 repeated 172 sums of the two relaxation energies to 0.3% of their mean in the wider gaps, and to 0.5% in the narrower. In one more it ended in another electronic state, and was 55% higher. A barrier that rests on an extended curve is rough. Searching 61 defects again, with three times the random moves, found a lower state at 7 of their 183 stable charges (4%).", "definitions": "Q is the mass-weighted distance along the straight line from the higher charge's minimum (x = 0) to the lower's (x = 1). A charge's relaxation energy is its energy at the other's structure above its own minimum. Its phonon energy is from the cell's curvature along Q about that minimum, and its Huang–Rhys factor counts the phonons in its relaxation. A barrier on the curves is the least classical energy at which the two states meet, with the carrier at its band's edge. Tunnelling or a crossing off the line can make a real activation energy far lower, and a repulsive centre's field adds to it. Marcus's is (released − λ)²/4λ, for the mean relaxation energy λ, where the two are within twofold. A capture is inverted if it releases more than the final charge's relaxation energy. Light's energies are vertical ones, between the level and that band's edge. They're given where they lie in the gap and both charges keep the carrier on the defect, and don't show that it glows. A width is at half height, for a Gaussian. It takes one vibration along the line for all those in the cell, and so is narrower than they would give wherever soft and stiff ones both take part. A cross-section is for direct capture by many phonons alone, into one final structure, and is the coefficient over √(3kT/m), with the density-of-states mass. It leaves out capture through excited or hydrogen-like states, other vibrations, Auger capture and light, so a real one can be far larger. The carrier is taken to be in its band, though many oxides trap holes by themselves. A host's atom between the sites, with an empty site beside it, has sometimes just swung aside by about 1 Å, with its bonds whole. A small v is a vacancy.", "notes_with_values_in_HSE06_unless_they_name_another_method": ["In this host HSE06 traps a hole with no defect, about 0.11 eV from its band's edge. So a defect binds one only by as much as its level is deeper than that.", "Some of these results are doubtful; see the notes after them."], "band_gap_eV": {"HSE06": 5.72, "DD-r²SCAN": 6.58, "HISS": 6.58, "r²SCAN": 4.59}, "level_above_valence_band_eV": {"HSE06": 0.52, "DD-r²SCAN": 1.01, "HISS": 1.05}, "distance_between_the_minima_u½Å": {"HSE06": 3.35, "DD-r²SCAN": 3.55, "HISS": 3.68}, "longest_move_of_an_atom_Å": {"HSE06": 0.15, "DD-r²SCAN": 0.16, "HISS": 0.17}, "part_of_each_relaxation_energy_from_ions_beyond_the_cell_eV": 0.28, "states": [{"charge": 0, "net_spin_μB": 1, "structure_in_HSE06": "One In lies on a 7-fold site of Hf, with 7 O at 2.09 to 2.37 Å. One Ti lies on a 7-fold site of Hf, with 7 O at 1.82 to 2.49 Å. Those two atoms are 3.74 Å apart.", "relaxation_is_a_rough_one_from_an_extended_curve_in": "HSE06, DD-r²SCAN and HISS", "relaxation_energy_eV": {"HSE06": 1.0, "DD-r²SCAN": 1.07, "HISS": 1.32}, "phonon_energy_meV": {"HSE06": 24, "DD-r²SCAN": 25, "HISS": 26}, "Huang_Rhys_factor": {"HSE06": 33.0, "DD-r²SCAN": 35.0, "HISS": 44.0}}, {"charge": -1, "net_spin_μB": 0, "structure_in_HSE06": "One In lies on a 7-fold site of Hf, with 7 O at 2.10 to 2.41 Å. One Ti lies on a 7-fold site of Hf, with 7 O at 1.80 to 2.41 Å. Those two atoms are 3.76 Å apart.", "relaxation_energy_eV": {"HSE06": 1.24, "DD-r²SCAN": 1.35, "HISS": 1.44}, "phonon_energy_meV": {"HSE06": 28, "DD-r²SCAN": 28, "HISS": 28}, "Huang_Rhys_factor": {"HSE06": 38.0, "DD-r²SCAN": 42.0, "HISS": 45.0}}], "electron_capture": {"reaction": "In_Hf–Ti_Hf(0) + e⁻ → In_Hf–Ti_Hf(-1)", "centre": "neutral", "energy_released_eV": {"HSE06": 5.19, "DD-r²SCAN": 5.57, "HISS": 5.52}, "barrier_on_the_curves_eV": {"HSE06": "over 2.5", "DD-r²SCAN": "over 2.5", "HISS": "over 2.5"}, "Marcus's_barrier_eV": {"HSE06": "over 2.5", "DD-r²SCAN": "over 2.5", "HISS": "over 2.5"}, "emitted_light_eV": {"HSE06": 3.96, "DD-r²SCAN": 4.23, "HISS": 4.08}, "its_width_at_0_K_eV": {"HSE06": 0.53, "DD-r²SCAN": 0.53, "HISS": 0.54}, "doubts_on_the_cross_section": "In HSE06 the capture releases over three times its relaxation energy, where one vibration gives far too little, and other routes usually take over.", "direct_multiphonon_cross_section_at_300_K_cm²": {"HSE06": "under 1e-24", "DD-r²SCAN": "under 1e-24", "HISS": "under 1e-24"}, "in_HSE06": {"coupling_eV_per_u½Å": 0.0048, "coupling_taken_at": "In_Hf–Ti_Hf(0)", "Sommerfeld_factor_at_300_K": 1.0}}, "hole_capture": {"reaction": "In_Hf–Ti_Hf(-1) + h⁺ → In_Hf–Ti_Hf(0)", "centre": "attractive", "energy_released_eV": {"HSE06": 0.52, "DD-r²SCAN": 1.01, "HISS": 1.05}, "barrier_rests_on_an_extended_curve_in": "HSE06, DD-r²SCAN and HISS", "barrier_on_the_curves_eV": {"HSE06": 0.06, "DD-r²SCAN": 0.0, "HISS": 0.02}, "Marcus's_barrier_eV": {"HSE06": 0.08, "DD-r²SCAN": 0.01, "HISS": 0.02}, "absorbed_light_that_frees_the_carrier_eV": {"HSE06": 1.76, "DD-r²SCAN": 2.35, "HISS": 2.49}, "doubts_on_the_cross_section": "A value over 1.4e-14 cm² passes what s-wave scattering allows at 300 K, so it only shows that the capture is very fast.", "direct_multiphonon_cross_section_at_300_K_cm²": {"HSE06": 1.9e-13, "DD-r²SCAN": 2.2e-12, "HISS": 1.1e-12}, "its_range_among_the_hybrids_in_decades": 1.1, "in_HSE06": {"coupling_eV_per_u½Å": 0.054, "coupling_taken_at": "In_Hf–Ti_Hf(0)", "Sommerfeld_factor_at_300_K": 15.0, "coefficient_at_300_K_cm³_per_s": 1.3e-06, "cross_section_cm²": {"150 K": 2e-13, "450 K": 1.8e-13}, "its_activation_energy_near_300_K_eV": 0.0}}, "agreement_between_methods": {"the_level_lies": {"in the gap's lower half": "HSE06, DD-r²SCAN and HISS"}, "the_lower_barrier_on_the_curves_is": {"the hole's": "HSE06, DD-r²SCAN and HISS"}, "the_electron's_capture_is": {"inverted": "HSE06, DD-r²SCAN and HISS"}, "the_hole's_capture_is": {"not inverted": "HSE06, DD-r²SCAN and HISS"}, "range_of_λ_among_the_hybrids_as_percent_of_its_mean": 22}, "atoms_in_HSE06": {"orbital_that_takes_the_carrier": "By Löwdin's projections at x = 0.5 and one k-point, which can make like atoms differ, it has 55% on O9 (mostly p), 8% on O4 (mostly p), 8% on O14 (mostly p) and 7% on O15 (mostly p), and 7% on the half of the atoms that is furthest from the defect.", "bonds_and_near_distances_that_change_most_Å_from_0_to_-1": ["Hf2–O9 2.198 → 2.028", "Hf2–O16 2.135 → 2.276", "Hf1–O9 2.144 → 2.039", "O9–In1 2.260 → 2.174", "Hf1–O13 2.053 → 2.136", "O13–Ti1 2.492 → 2.412"], "columns": "atom | place at x = 0, in Å from the defect's middle | move to x = 1, in Å | moments at x = 0 and 1, in μB | Bader charges likewise", "nearest_atoms": ["In1 | -1.38 1.24 0.23 | 0.01 0.05 0.05 | 0.01 0.00 | 2.05 2.05", "Ti1 | 1.38 -1.24 -0.23 | 0.01 0.03 0.03 | 0.00 0.00 | 2.42 2.42", "O1 | 0.47 0.11 0.56 | -0.02 0.02 -0.02 | 0.00 0.00 | -1.24 -1.23", "O2 | -0.16 -2.32 -0.46 | 0.00 0.01 0.01 | 0.00 0.00 | -1.29 -1.30", "O3 | 0.75 -0.61 -2.01 | 0.01 0.01 0.00 | 0.00 0.00 | -1.31 -1.31", "O4 | -0.24 2.88 -0.41 | 0.01 0.00 -0.08 | 0.05 0.00 | -1.32 -1.34", "O5 | 2.11 -2.63 1.18 | -0.01 0.01 0.00 | 0.00 0.00 | -1.39 -1.39", "O6 | -2.09 -0.16 -1.19 | 0.01 0.03 0.02 | 0.00 0.00 | -1.38 -1.38", "O7 | 2.99 -0.16 -1.10 | 0.00 -0.01 0.01 | 0.00 0.00 | -1.39 -1.39", "O8 | -2.51 -0.22 1.48 | -0.02 -0.02 0.01 | 0.00 0.00 | -1.39 -1.39", "O9 | -0.55 2.02 2.19 | -0.07 -0.02 0.01 | 0.76 0.00 | -0.85 -1.35", "O10 | 2.57 -2.80 -1.39 | 0.01 -0.01 0.00 | 0.00 0.00 | -1.39 -1.39", "O11 | -2.95 2.50 1.31 | -0.06 -0.02 -0.03 | 0.00 0.00 | -1.40 -1.40", "O12 | -2.60 2.43 -1.42 | -0.01 0.02 -0.02 | 0.00 0.00 | -1.39 -1.40", "O13 | 2.76 -0.16 1.54 | -0.07 0.01 -0.01 | 0.00 0.00 | -1.37 -1.38", "Hf1 | 1.22 0.84 2.46 | -0.14 0.06 0.00 | 0.00 0.00 | 2.75 2.77", "Hf2 | -1.92 3.58 2.90 | 0.10 -0.10 -0.04 | 0.01 0.00 | 2.77 2.77", "O14 | -0.16 -0.48 3.18 | 0.03 -0.10 0.00 | 0.06 0.00 | -1.33 -1.36", "O15 | -1.08 2.81 4.71 | -0.01 0.05 0.07 | 0.04 0.00 | -1.34 -1.36", "O16 | -2.92 5.05 4.08 | 0.00 0.01 0.00 | 0.00 0.00 | -1.41 -1.41"]}, "curves_in_HSE06": {"columns": "x | Q in u½Å | the cell's energy in eV above its own minimum, of In_Hf–Ti_Hf(0) | of In_Hf–Ti_Hf(-1). Brackets mark a point that the curve leaves out, as one charge's electrons are changing their state there or before it, and a dash one that wasn't obtained.", "points": ["-1.73 | -5.81 | 2.608 | 6.611", "-1.29 | -4.31 | 1.406 | 4.680", "-0.85 | -2.86 | 0.608 | 3.130", "-0.44 | -1.47 | 0.158 | 1.926", "0.00 | 0.00 | 0.000 | 0.953", "0.25 | 0.84 | 0.046 | 0.545", "0.50 | 1.68 | 0.171 | 0.246", "0.75 | 2.51 | (0.321) | 0.063", "1.00 | 3.35 | (0.384) | 0.000", "1.37 | 4.61 | (0.533) | 0.149", "1.75 | 5.85 | (0.974) | 0.614", "2.11 | 7.08 | (1.747) | 1.417", "2.48 | 8.32 | (2.920) | 2.620"]}, "host_crystal": {"primitive_cell_Å": ["5.1136 0.0000 -0.0068", "0.0000 5.1816 0.0000", "-0.8647 0.0000 5.2237"], "supercell_matrix": [[-1, 2, -1], [1, 2, 1], [2, -1, -1]], "nearest_image_Å": 12.4, "means_over_directions_in_r²SCAN": {"optical_permittivity": 4.55, "static_permittivity": 17.6, "mean_longitudinal_optical_phonon_meV": 83}, "masses_of_one_band_and_valley_in_HSE06": {"electron": {"density_of_states": 1.6, "harmonic_mean": 1.3}, "hole": {"density_of_states": 3.1, "harmonic_mean": 2.7}}}, "notes_on_the_results": {"notes_with_values_in_HSE06_unless_they_name_another_method": ["This In_Hf–Ti_Hf(0) lies 0.09 eV above the lowest that was found at that charge, and so is metastable. The level between the two charges' lowest states is at 0.62 eV from the valence band's edge.", "The search for starts, in HSE06 or r²SCAN, met a state well under its own lowest In_Hf–Ti_Hf(0), at this charge or another, in which the host had rearranged further or another defect had formed. That state wasn't taken as a start.", "In r²SCAN a carrier spread over the cell on relaxing, so there are no values.", "With no defect, this host traps two holes in HSE06 as an O–O bond, and this level is little deeper than that, if at all. "]}, "run_times": ["HSE06 relaxation and search for lower electronic states in our DFT code, 4 runs (144 atoms): 33 to 58 s each on one H100.", "HSE06 in our DFT code: both charges' relaxations, the points of both curves, and the searches for lower electronic states (144 atoms): 310 s on one H100.", "HSE06 relaxation of the perfect supercell, and band edges in the primitive cell, in our DFT code (144 atoms): 19 s on one H200.", "HSE06 electron–phonon couplings with the band edges in our DFT code (144 atoms): 134 s on one H100.", "DD-r²SCAN in our DFT code: both charges' relaxations, the points of both curves, and the searches for lower electronic states (144 atoms): 350 s on one H100.", "DD-r²SCAN relaxation of the perfect supercell, and band edges in the primitive cell, in our DFT code (144 atoms): 17 s on one H200.", "HISS in our DFT code: both charges' relaxations, the points of both curves, and the searches for lower electronic states (144 atoms): 355 s on one H100.", "HISS relaxation of the perfect supercell, and band edges in the primitive cell, in our DFT code (144 atoms): 49 s on one H200.", "r²SCAN in our DFT code: both charges' relaxations, the points of both curves, and the searches for lower electronic states (144 atoms): 1,012 s on 32 vCPUs (Intel Xeon 6975P-C).", "r²SCAN relaxation of the perfect supercell, and band edges in the primitive cell, in our DFT code (144 atoms): 20 s on 32 vCPUs (AMD EPYC)."]}